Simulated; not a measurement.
{"formula": "Mg2ScPaS6", "space_group": "R3", "property": "effective masses", "method": {"name": "r²SCAN without spin–orbit coupling or phonons, as the bare bands' conductivity masses, averaged over each edge's carriers at 300 K", "program": "The DFT code and BoltzTraP2 26.3.1"}, "notes": ["A carrier's mass is the harmonic mean over directions.", "The distance to the next band is the least at one k-point, among the states within 0.1 eV of the edge.", "A density-of-states mass gives the effective density of states at 300 K, and can lie under the conductivity mass where a band isn't parabolic.", "Values are capped at 50 mₑ. A heavier mass is only rough, and the interpolation's noise can make it far too light.", "In reality an actinide's 5f bands are much changed by spin–orbit coupling and by correlation, which are left out, so the figures for any edge that is made of them are only a rough guide.", "Coordinates of k are in the reciprocal axes of the conventional cell.", "The remaining notes are on the crystal's structure and ground state.", "Few compounds of Pa have been made, so a missing competing phase is likelier than usual.", "The gap in r²SCAN is typically 20 to 30% too narrow, by our tests.", "With spin–orbit coupling a gap in r²SCAN is usually too narrow, so it needn't be nearer the real one than the gap without."], "caution": "Some of these results are doubtful; see the notes after them.", "values": {"electron_mass_mₑ": "over 50", "electron_masses_by_direction_mₑ": {"in the ab plane": "over 50", "along c": "over 50"}, "electron_density_of_states_mass_mₑ": 30, "effective_density_of_conduction_states_at_300_K_per_cm3": 4.2e+21, "conduction_bottom_at": "zone-boundary point k = (0.5, 0, 0.5)", "distance_to_the_next_conduction_band_eV": 0.1, "hole_mass_mₑ": 2.4, "hole_masses_by_direction_mₑ": {"in the ab plane": 2.4, "along c": 2.3}, "hole_density_of_states_mass_mₑ": 7.0, "effective_density_of_valence_states_at_300_K_per_cm3": 4.6e+20, "valence_top_at": "near k = (0.27, 0.23, 0.24)", "distance_to_the_next_valence_band_eV": 0.06}, "structure": {"cell": {"a": 6.53, "c": 17.88}, "sites": [["Mg", "3a", 0, 0, 0], ["Mg", "3a", 0, 0, 0.4984], ["Sc", "3a", 0, 0, 0.1926], ["Pa", "3a", 0, 0, 0.6915], ["S", "9b", 0.0016, 0.6937, 0.0997], ["S", "9b", 0.0214, 0.3523, 0.2641]], "relaxed_in": "r²SCAN", "starting_structure": "a calculated one from the Alexandria database"}, "ground_state": {"method": "r²SCAN", "program": "dft", "energy_above_hull_meV_per_atom": 49, "magnetic_order": "none"}, "notes_on_the_results": {"notes": ["Electrons, whose edge lies at the zone-boundary point k = (0.5, 0, 0.5): 55 mₑ in the ab plane and 350 along c, with a harmonic mean of 77. Their density-of-states mass, with all bands and valleys, is 30.4 mₑ. At the edge's own wavevector, the next band lies 0.15 eV higher. Among the states within 0.1 eV of the edge, that vertical distance falls to about 0.10 eV."], "on_the_method": {"known_error": "We have no test on bands as narrow as its electrons', whose masses depend strongly on the functional, and whose real carriers often hop as small polarons."}}, "run_times": {"this_property": ["r²SCAN single point with band energies, 2 runs (10 atoms, 50 k-points): 9 s (bands at 1 k-point) and 20 s (bands at 56 k-points) on 4 vCPUs (Intel Xeon).", "r²SCAN single point with band energies, 4 runs (10 atoms, 50 k-points): from 18 s (bands at 273 k-points) to 29 s (bands at 283 k-points) on 16 vCPUs (Intel Xeon), summing to 96 s.", "BoltzTraP2, band interpolation and Boltzmann transport (10 atoms, 11 bands, 576 irreducible k-points): 14 s on 4 vCPUs (AMD EPYC).", "Together these used 28 vCPU-minutes."]}}